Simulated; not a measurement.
{"formula": "Mg3ZnSe4", "space_group": "P-43m", "property": "band gap under pressure", "method": {"name": "r²SCAN+rVV10, from cells of slightly less and more volume with the shape and atoms relaxed, at 0 K", "program": "dft", "known_error": "In our tests of r²SCAN on nine mostly stiff crystals without moments, the gap's dE/d ln V was on average 1.0 eV from the measured one and its dE/dP 7 meV per GPa, though a soft crystal's error per GPa can be many times that."}, "notes": ["The remaining notes are on the crystal's structure and ground state.", "The gap in r²SCAN+rVV10 is typically 20 to 30% too narrow, by our tests."], "structure": {"cell": {"a": 5.857}, "sites": [["Mg", "3c", 0, 0.5, 0.5], ["Zn", "1a", 0, 0, 0], ["Se", "4e", 0.2434, 0.2434, 0.2434]], "relaxed_in": "r²SCAN+rVV10", "starting_structure": "a calculated one from the Alexandria database"}, "values": {"gap_slope_with_pressure_meV_per_GPa": 74.8, "gap_slope_with_log_volume_eV": -4.08, "least_direct_gap_slope_with_log_volume_eV": -4.08, "hydrostatic_bulk_modulus_GPa": 54.5}, "ground_state": {"method": "r²SCAN+rVV10", "program": "dft", "energy_above_hull_meV_per_atom": 31, "band_gap_eV": 2.79, "magnetic_order": "none"}, "notes_on_the_results": {"notes": ["With 2% less and more volume (steps of 0.02 in ln V), and the shape and atoms relaxed, the pressure changes by +1.13 and −1.04 GPa, which is a bulk modulus of 54.5 GPa.", "The r²SCAN+rVV10 gap changes by +82 meV when squeezed and by −81 meV when stretched, so dE/d ln V is −4.08 eV and dE/dP is 74.8 meV per GPa.", "The gap stays direct, so the least direct gap has nearly the same slope."]}, "run_times": {"this_property": ["r²SCAN+rVV10 relaxation in a fixed cell, 3 runs (8 atoms, 256 k-points): from 15 s (1 step) to 17 s (2 steps) on 4 vCPUs (AMD EPYC), summing to 49 s.", "r²SCAN+rVV10 single point with band energies, 3 runs (8 atoms, 54 k-points, bands at 26 k-points): 10 to 14 s each on 4 vCPUs (AMD EPYC), summing to 38 s.", "Together these used 5.8 vCPU-minutes."]}}